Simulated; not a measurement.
{"material": "amorphous Sb₂₁Ge₁₂Se₅₀Te₁₇", "family": "selector and phase-change alloys", "design": {"base": "Se", "second": "Te", "second_percent": 17, "third": "Ge", "third_percent": 12, "fourth": "Sb", "fourth_percent": 21}, "nominal_atomic_percent": {"Ge": 12.0, "Sb": 21.0, "Se": 50.0, "Te": 17.0}, "method": "One cell of this glass, which learned potentials quenched from the melt and DFT then relaxed. One cell's values scatter about the glass's. The melts were cooled under a load, which was chosen to bring six trial glasses near their measured densities. So fast a quench leaves more disorder than a real glass has, and the composition may really crystallise or unmix. The cells were relaxed in r²SCAN+rVV10 at one k-point, without spin, first by VASP and then more tightly by our DFT code, which moved this cell's atoms by up to 0.32 Å. The density, the neighbours, the spectrum and HSE06's levels are our DFT code's, of the cells as it left them. The moduli, the formation energy and any dielectric constant are VASP's, of the cells as VASP had left them. A cell counts as relaxed if no force is over 0.15 eV/Å. A learned potential proposes how the ions follow a strain or a field, and directions in which it slides are pinned. That can leave one cell's modulus a fifth too high. The moduli are Voigt's averages, an upper bound. Neighbours are counted within 0.4 Å of the sum of their covalent radii but not across four-membered rings, and their means are over the atoms. The mean bond length averages each kind of bond's median. The formation energy is from the elements' crystals and molecules, whose runs had their own cutoff and k-meshes, with no correction. The electrons' responses are plain r²SCAN's. The spectrum is our DFT code's, of independent electrons on a 2×2×2 mesh, with the empty bands raised by HSE06's shift. Tauc's line is fitted where α is 100,000 to 400,000 per cm. The index is at 1550 nm, from that spectrum alone. The index leaves out the defects' absorption, below the Tauc gap or under 0.25 eV in r²SCAN. From that cut up to the foot of the range of Tauc's fit, or to 0.2 eV above the cut if that is higher, ε₂ is capped by a curve of Tauc's form, (1 − cut/E)², which is scaled to meet the spectrum there, so that ε₂ falls to zero with no step. That shape is a choice. The cut, and the share of ε₂ that the cap keeps, are the whole glass's. A nearly gapless cell's index can be a fifth from the others'. In plain r²SCAN this cell's gap is 0.52 eV at Γ, but 0.42 eV on the spectrum's mesh, so a gap at Γ overstates its band gap.", "check_against_measurements": {"summary": "Against measurements on chalcogenide films and glasses, this method's mean error, and its root-mean-square error in a change, were: density 3% low and 4% (32 cases, and 1 with no value); Young's modulus 14% low and 20% (32 cases); index 7% high and 11% (18 cases); dielectric constant κ 4% high and 24% (8 cases, and 2 with no value); Tauc gap 22% low and 29% (27 cases). Over amorphous materials of all sorts, they were 1% high and 2% for 50 bond lengths, and 1% high and 13% for 53 coordination numbers. Between like materials the Tauc gap did no better than predicting no change. There were too few cases to judge dielectric constant κ. No formation energy or thermal conductivity was compared. The check didn't have the cap on the spectrum, or our DFT code's relaxation, spectra and levels, so the errors with those are untested.", "properties": {"density": {"bar": "met", "least_change_taken_as_resolved": "10%"}, "Young's modulus": {"bar": "missed, with an error in a change of 20%, against a bar of 13% and 44% for predicting no change", "least_change_taken_as_resolved": "22%"}, "refractive index": {"bar": "missed, with an error in a change of 11%, against a bar of 3.5% and 22% for predicting no change", "least_change_taken_as_resolved": "13%"}, "mean bond length": {"bar": "missed, with an error in a change of 2.7% among films, against a bar of 2% and 22% for predicting no change", "least_change_taken_as_resolved": "4%"}, "mean coordination number": {"bar": "missed, with an error in a change of 13% (15% among films), against a bar of 10% and 69% for predicting no change", "least_change_taken_as_resolved": "17%"}}, "failed": {"Tauc gap, between like materials": "an error in a change of 29%, against a bar of 9% and 24% for predicting no change"}}, "atoms_in_the_cell": {"Ge": 12, "Sb": 20, "Se": 49, "Te": 17}, "density_g_per_cm3": 5.004, "mean_coordination": 2.531, "mean_bond_length_angstrom": 2.573, "formation_energy_ev_per_atom": -0.134, "refractive_index": 3.15, "tauc_gap_ev": 1.097, "electronic_dielectric_constant": 10.888, "hse06_gap_between_levels_at_gamma_ev": 0.715, "failures": ["It gave no ions' response. The learned potential, which proposes the ions' moves, kept sliding into other minima.", "It gave no elastic constants. The learned potential, which proposes the ions' moves, kept sliding into other minima."], "structure_from_the_learned_potential": {"cubic_cell_side_angstrom": 14.529, "positions_angstrom": {"Ge": [[0.237, 2.469, 11.939], [1.48, 0.594, 9.935], [12.264, 10.487, 10.95], [9.572, 14.213, 5.27], [0.35, 9.718, 3.384], [3.245, 13.388, 7.144], [12.849, 13.935, 0.718], [7.263, 3.958, 13.45], [1.574, 13.917, 13.461], [9.458, 2.523, 10.006], [9.33, 10.813, 12.079], [12.304, 7.666, 1.912]], "Sb": [[13.654, 4.938, 0.212], [5.63, 12.318, 12.772], [1.275, 9.606, 10.531], [10.37, 10.297, 4.321], [14.386, 5.374, 5.967], [6.098, 0.387, 6.459], [11.787, 1.359, 7.875], [10.436, 11.687, 8.079], [4.824, 4.243, 2.622], [3.547, 6.836, 14.352], [7.316, 8.735, 9.238], [4.293, 1.581, 14.376], [3.853, 9.733, 3.984], [0.431, 12.33, 5.409], [13.903, 6.324, 9.437], [8.683, 7.288, 12.758], [6.609, 4.936, 10.093], [5.97, 4.356, 6.378], [7.998, 0.284, 12.942], [7.141, 8.828, 2.096]], "Se": [[9.96, 9.476, 6.809], [11.878, 6.82, 14.264], [5.603, 0.251, 11.872], [10.288, 0.331, 9.941], [1.012, 1.645, 14.091], [2.611, 4.948, 1.344], [11.228, 3.708, 8.921], [12.959, 11.437, 8.898], [12.143, 6.672, 6.391], [7.824, 10.718, 3.711], [11.515, 13.054, 6.044], [2.344, 13.304, 11.246], [10.227, 9.289, 10.432], [7.168, 1.988, 0.307], [0.447, 7.838, 7.662], [7.264, 2.539, 9.187], [13.648, 10.087, 5.386], [4.146, 13.891, 5.021], [4.159, 1.736, 2.456], [1.624, 8.542, 0.178], [1.588, 0.544, 7.571], [13.638, 8.984, 12.028], [2.281, 2.682, 10.734], [6.405, 7.934, 11.591], [13.758, 0.713, 10.685], [11.279, 12.121, 12.397], [2.073, 5.627, 12.575], [1.732, 11.669, 3.169], [8.296, 6.483, 8.325], [7.625, 5.926, 0.256], [5.216, 4.035, 12.372], [3.773, 4.393, 5.013], [9.598, 1.731, 6.434], [2.135, 11.31, 7.124], [13.252, 4.226, 12.052], [0.064, 4.128, 8.246], [7.638, 11.994, 10.975], [13.364, 9.779, 1.559], [8.924, 9.563, 14.073], [1.928, 7.988, 3.65], [14.299, 12.477, 13.987], [3.487, 13.562, 0.298], [7.78, 12.949, 6.194], [5.431, 7.455, 3.65], [10.237, 7.976, 3.073], [4.539, 4.861, 8.541], [5.109, 13.669, 8.546], [7.332, 12.977, 0.122], [13.663, 6.053, 2.848]], "Te": [[10.458, 4.768, 6.03], [13.509, 14.43, 3.188], [4.868, 10.297, 1.381], [7.648, 2.804, 3.771], [4.123, 10.639, 9.845], [11.751, 3.065, 1.316], [2.892, 9.819, 12.838], [6.915, 7.044, 5.901], [9.598, 3.858, 12.258], [2.033, 6.834, 10.269], [0.738, 1.901, 3.819], [11.625, 1.239, 13.823], [9.43, 0.129, 2.693], [10.922, 12.435, 1.743], [12.921, 2.999, 5.064], [9.319, 4.908, 3.412], [4.823, 8.682, 7.979]]}}, "structure_relaxed_by_dft": {"cubic_cell_side_angstrom": 14.583, "positions_angstrom": {"Ge": [[0.311, 2.56, 11.899], [1.501, 0.579, 9.919], [12.323, 10.535, 11.055], [9.744, 14.357, 5.314], [0.185, 9.625, 3.418], [3.275, 13.306, 7.15], [13.081, 14.094, 0.691], [7.277, 3.881, 13.487], [1.599, 13.973, 13.408], [9.392, 2.403, 10.056], [9.333, 10.791, 12.076], [12.087, 7.661, 1.895]], "Sb": [[13.706, 5.231, 0.131], [5.798, 12.264, 12.802], [1.497, 9.664, 10.651], [10.15, 10.32, 4.337], [0.098, 5.899, 6.271], [6.062, 0.387, 6.416], [11.838, 1.286, 8.106], [10.444, 11.773, 8.13], [4.818, 4.243, 2.655], [3.541, 7.017, 14.532], [7.279, 8.677, 9.306], [4.222, 1.55, 14.426], [3.677, 9.656, 4.06], [0.378, 12.25, 5.514], [13.917, 6.507, 9.812], [8.439, 7.237, 12.704], [6.701, 4.764, 10.078], [6.037, 4.403, 6.415], [7.981, 0.277, 13.034], [6.945, 8.846, 2.178]], "Se": [[9.979, 9.56, 6.838], [11.701, 6.918, 14.259], [5.595, 0.147, 11.943], [10.365, 0.239, 10.041], [1.07, 1.671, 14.046], [2.634, 5.0, 1.369], [11.159, 3.651, 9.071], [12.954, 11.603, 9.03], [12.217, 6.852, 6.085], [7.583, 10.638, 3.899], [11.607, 13.119, 6.153], [2.417, 13.356, 11.204], [10.306, 9.328, 10.437], [7.104, 1.989, 0.359], [0.415, 8.03, 7.929], [7.238, 2.252, 9.2], [13.538, 10.079, 5.396], [4.111, 13.86, 5.012], [4.018, 1.747, 2.444], [1.585, 8.708, 0.187], [1.679, 0.487, 7.569], [13.827, 9.168, 12.152], [2.316, 2.707, 10.625], [6.145, 7.478, 11.397], [13.852, 0.744, 10.746], [11.286, 11.955, 12.7], [2.251, 5.662, 12.709], [1.578, 11.562, 3.211], [8.357, 6.543, 8.181], [7.484, 5.908, 0.183], [5.33, 3.847, 12.23], [3.815, 4.35, 5.065], [9.815, 1.817, 6.489], [2.088, 11.254, 7.211], [13.395, 4.326, 11.998], [14.381, 4.402, 8.345], [7.814, 12.254, 11.033], [13.288, 9.699, 1.577], [8.343, 9.573, 13.874], [1.763, 7.886, 3.645], [14.375, 12.548, 13.947], [3.446, 13.609, 0.283], [7.899, 13.134, 6.188], [5.282, 7.393, 3.633], [10.069, 7.979, 3.147], [4.615, 4.899, 8.58], [5.182, 13.538, 8.485], [7.394, 13.032, 0.177], [13.385, 5.971, 2.813]], "Te": [[10.96, 4.658, 5.787], [14.109, 0.144, 2.992], [4.715, 10.441, 1.554], [7.636, 2.663, 3.902], [4.346, 10.659, 9.879], [12.027, 3.218, 1.233], [3.033, 9.899, 12.968], [6.955, 7.085, 5.885], [9.593, 3.766, 12.3], [2.081, 6.828, 10.41], [0.829, 2.548, 3.326], [11.699, 1.276, 13.909], [9.757, 0.124, 2.738], [11.443, 12.555, 2.061], [13.596, 3.064, 5.318], [9.336, 4.744, 3.464], [5.06, 8.931, 7.687]]}}, "structure_as_vasp_had_left_it": {"cubic_cell_side_angstrom": 14.579, "positions_angstrom": {"Ge": [[0.296, 2.557, 11.916], [1.495, 0.578, 9.933], [12.33, 10.524, 11.017], [9.715, 14.361, 5.299], [0.199, 9.62, 3.465], [3.282, 13.334, 7.168], [13.023, 14.079, 0.663], [7.259, 3.915, 13.48], [1.58, 13.963, 13.411], [9.404, 2.419, 10.045], [9.343, 10.825, 12.082], [12.11, 7.634, 1.902]], "Sb": [[13.708, 5.206, 0.11], [5.733, 12.305, 12.823], [1.507, 9.604, 10.612], [10.225, 10.29, 4.324], [0.119, 5.717, 6.167], [6.063, 0.428, 6.439], [11.85, 1.255, 8.1], [10.438, 11.759, 8.102], [4.803, 4.232, 2.652], [3.52, 7.015, 14.562], [7.247, 8.737, 9.325], [4.207, 1.574, 14.398], [3.7, 9.656, 4.075], [0.395, 12.267, 5.541], [14.033, 6.442, 9.678], [8.476, 7.262, 12.707], [6.699, 4.804, 10.077], [6.052, 4.408, 6.415], [7.968, 0.281, 13.035], [6.982, 8.86, 2.169]], "Se": [[9.991, 9.533, 6.827], [11.733, 6.934, 14.245], [5.576, 0.19, 11.933], [10.349, 0.24, 10.045], [1.04, 1.662, 14.068], [2.598, 5.014, 1.429], [11.205, 3.633, 9.063], [12.961, 11.586, 8.987], [12.278, 6.813, 6.12], [7.651, 10.655, 3.88], [11.579, 13.091, 6.09], [2.393, 13.333, 11.206], [10.28, 9.359, 10.416], [7.069, 2.025, 0.356], [0.658, 7.857, 7.8], [7.243, 2.292, 9.194], [13.568, 10.077, 5.458], [4.108, 13.9, 5.027], [3.994, 1.74, 2.436], [1.579, 8.734, 0.208], [1.674, 0.512, 7.58], [13.825, 9.13, 12.099], [2.323, 2.694, 10.668], [6.158, 7.513, 11.425], [13.835, 0.745, 10.749], [11.326, 11.965, 12.669], [2.172, 5.667, 12.772], [1.591, 11.559, 3.235], [8.345, 6.577, 8.211], [7.506, 5.934, 0.189], [5.298, 3.904, 12.239], [3.821, 4.353, 5.073], [9.816, 1.814, 6.498], [2.113, 11.272, 7.234], [13.39, 4.337, 11.98], [14.449, 4.281, 8.297], [7.808, 12.308, 11.081], [13.28, 9.697, 1.634], [8.394, 9.595, 13.897], [1.78, 7.879, 3.67], [14.356, 12.53, 13.951], [3.449, 13.607, 0.271], [7.872, 13.145, 6.189], [5.313, 7.402, 3.633], [10.087, 7.935, 3.147], [4.611, 4.897, 8.562], [5.186, 13.573, 8.51], [7.327, 13.067, 0.21], [13.398, 5.929, 2.809]], "Te": [[10.884, 4.697, 5.825], [14.024, 0.088, 2.995], [4.729, 10.437, 1.555], [7.627, 2.64, 3.908], [4.364, 10.658, 9.893], [11.994, 3.221, 1.22], [3.031, 9.878, 12.946], [6.955, 7.112, 5.904], [9.582, 3.794, 12.288], [2.169, 6.771, 10.437], [0.791, 2.46, 3.351], [11.659, 1.289, 13.877], [9.682, 0.174, 2.722], [11.321, 12.563, 1.98], [13.405, 3.002, 5.231], [9.264, 4.788, 3.477], [5.057, 8.924, 7.657]]}}, "run_times": ["melt and quench on a learned NEP in LAMMPS, and an anneal on PET-MAD-S 1.6, 6 runs (98 to 102 atoms): 1,063 to 1,152 s each on 4 vCPUs (AMD EPYC).", "r²SCAN+rVV10 relaxation in our DFT code, 6 runs (98 to 102 atoms): 82 to 327 s each on 8 vCPUs (AMD EPYC).", "r²SCAN optical spectrum and HSE06 levels in our DFT code, 6 runs (98 to 102 atoms): 137 to 340 s each on 16 vCPUs (AMD EPYC, Intel Xeon)."]}